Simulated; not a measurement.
{"formula": "SrYAuSe3", "space_group": "C2/m", "property": "Mössbauer parameters", "of": {"nucleus": "197Au"}, "method": {"name": "r²SCAN+rVV10", "program": "dft", "known_error": "Those of linear gold(I) were 11 to 38% too small, and those of square-planar gold(III) up to 1.9 mm/s off, most of all where the measured one is near zero."}, "notes": ["Spin–orbit coupling is left out, which can move the gradients at and beside Au. In our tests it moved some heavy elements' by next to nothing, and Bi's in Bi₂Se₃ by over half."], "caution": "The crystal's structure or ground state is in some doubt; see the notes after the results.", "structure": {"cell": {"a": 18.302, "b": 4.072, "c": 8.402, "beta": 101.43}, "sites": [["Sr", "4i", 0.1272, 0, 0.5777], ["Y", "4i", 0.1639, 0, 0.0924], ["Au", "4i", 0.4541, 0, 0.7843], ["Se", "2a", 0, 0, 0], ["Se", "2d", 0, 0.5, 0.5], ["Se", "4i", 0.3133, 0, 0.66], ["Se", "4i", 0.3256, 0, 0.1387]], "relaxed_in": "r²SCAN+rVV10", "starting_structure": "a calculated one from the Open Quantum Materials Database"}, "values": {"sites": {"Au": {"isomer_shift_mm_per_s": null, "quadrupole_splitting_mm_per_s": 1.3, "Vzz_1e21_V_per_m2": 12.2, "asymmetry": 0.21, "Vzz_axis": "along b"}}}, "ground_state": {"method": "r²SCAN+rVV10", "program": "dft", "energy_above_hull_meV_per_atom": 85, "magnetic_order": "none"}, "notes_on_the_results": {"notes": ["The parameters are for atoms at rest. Velocities are for the γ ray of 77.3 keV. The splitting has the sign of eQVzz, for the ground level's tabulated quadrupole moment Q of +547 mb (Stone, IAEA, INDC(NDS)-0833, 2021).", "At Au the isomer shift comes out as −1.19 mm/s.", "By Löwdin's projections in the DFT code, Au's d orbitals hold 9.75 electrons, and dxy + dx²−y² − (dxz + dyz)/2 − dz² is −0.01, with z along the axis of Vzz. These counts move charge from anions to cations, so they compare only between sites with like neighbours, and to about 0.03 electron. A positive imbalance makes Vzz more positive, but uneven p orbitals, which aren't counted, often outweigh it.", "The isomer shift is against a source in Pt, from the density at the nucleus by a straight line that is fitted to the measured shifts of 12 sites. It misses those by nearly a fifth of their range, so the shift isn't given as a value.", "The remaining notes are on the crystal's structure and ground state.", "In r²SCAN+rVV10, a gap as narrow as this crystal's is often half the real one, or less."]}, "run_times": {"this_property": ["r²SCAN+rVV10 single point with electric field gradients (12 atoms, 648 k-points): 50 s on 16 vCPUs (Intel Xeon).", "r²SCAN+rVV10 single point with electric field gradients on a coarser k-mesh as a check (12 atoms, 288 k-points): 73 s on 4 vCPUs (Intel Xeon).", "r²SCAN+rVV10 single point (12 atoms, 288 k-points): 24 s on 16 vCPUs (Intel Xeon).", "Together these used 25 vCPU-minutes."]}}